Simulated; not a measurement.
{"step": "CH2OH* → CH2* + OH*", "face": "Rh(211)", "about": "Part of a network of reactions for the thermal atomic layer deposition of Rh on itself. The slab was cut from the crystal at rev-vdW-DF2's lattice (a = 3.811 Å), and is 8.4 Å thick, with its lowest 50% of atoms held. It has (111) terraces three atoms wide, between (100) steps. In rev-vdW-DF2's tests of this slab with Cl, CO and an adatom, a finer k-mesh than the energies' moved an energy of adsorption by up to 0.02 eV (1.3%), a wider cell (where the site was the same) by 0.006 eV (0.4%), and more held layers by 0.03 eV (1.7%), where the percentages are of those energies' mean size. The clean slab has no moment in rev-vdW-DF2, but r²SCAN+rVV10 has a magnetic state that is 2 meV an atom lower, which isn't used.", "method": "Plane-wave PAW DFT in our DFT code. rev-vdW-DF2 made the structures and vibrations, from starts that learned potentials proposed, and r²SCAN+rVV10, optB88-vdW and RPBE are single points on those structures. optB88-vdW is close kin to rev-vdW-DF2, so their agreement shows little, and RPBE has no dispersion, so it binds large fragments too weakly. A star marks what is adsorbed. Each fragment is alone in its cell on a clean face, where a film that grows is crowded and rough. Energies are electronic, with no zero-point energy unless they say so. The slab is Rh72, with its lowest 36 atoms held, in a cell of 1.07 nm² by 25 Å, with a dipole correction. Its k-mesh is 2×2 shifted for structures and 3×3 for energies, which are extrapolated from a Gaussian smearing of 0.2 eV. Each energy had a search for lower electronic states. rev-vdW-DF2's also tested for a magnet, and the other methods have spin only where it found one. Wavenumbers are with the slab held still, so by the reduced mass the stretch of a bond to one of its atoms is too low, by up to about half where that atom is much the lighter. Reactants and products are each at their lowest found, and apart, from runs that aren't among those timed here. Atoms count as bonded within 1.22 times the sum of their covalent radii plus 0.1 Å, and hollows of different stacking aren't told apart.", "search": "The learned potential PET-MAD began 18 scans and 40 guesses with the bonds half made, and refined the lowest, which it also tried at 24 other places. Another learned potential climbed from 32 copies of the lowest tops. DFT tried 4 of the lowest paths, and a lower one may exist. Moves between sites and conformers are taken to be faster than the step. One calculator jumped between all these structures, which is the likely cause of any warning on its trajectory's energy.", "known_errors": ["Against 15 barriers of small molecules on Ru, Rh, Ir and NiAl, derived from measurements (three are those of functionals that match molecular beams, one of them RPBE), the mean absolute error was 0.41 eV (46% of the mean size) in rev-vdW-DF2, 0.50 (55%) in r²SCAN+rVV10, 0.35 (39%) in optB88-vdW and 0.16 (18%) in RPBE. On average rev-vdW-DF2 put the 7 from the gas 0.56 eV (77%) too low, the 5 splittings on the surface 0.29 eV (31%) too low and the 3 recombinations 0.28 eV (22%) too high. In rev-vdW-DF2, 29 differences between them of over 0.2 eV (0.87 on average) were 58% off, and 86% had the right sign. So rev-vdW-DF2 missed our pass mark (0.2 eV and 25%, with differences under 50% off and 85% right in sign). RPBE met it. Trends between faces are barely tested. No measured case had a halogen, a precursor or a large ligand, or was on Mo or a silicide.", "A random 162 steps were searched again on PET-MAD alone, about three times as hard and from another seed. In rev-vdW-DF2 its top was over 0.1 eV lower (about 14% of a typical barrier) in 24, and that much higher in 11. Only 10 of the lower ones were converged saddles that lead to the products, and those were at most 0.5 eV lower.", "As a test of the program alone, VASP made r²SCAN+rVV10 single points on the same structures for 1099 steps of smaller fragments without spin. Its barriers differed from our DFT code's by a mean 0.004 eV (0.6% of their mean size), and by at most 0.03."], "outcome": "The top is a saddle that was converged on DFT's forces, with a negative curvature along its mode. DFT relaxations from its two sides gave the structures before and after it. Those could stop at 0.05 eV/Å, so either may be a shelf and no true minimum.", "top_above_the_reactants_eV": {"rev-vdW-DF2": 0.85, "r²SCAN+rVV10": 0.89, "optB88-vdW": 0.79, "RPBE": 0.74, "range": "0.15 eV, 18% of their mean size (0.10 eV without RPBE)"}, "reaction_energy_eV": {"rev-vdW-DF2": -0.62, "r²SCAN+rVV10": -0.71, "optB88-vdW": -0.64, "RPBE": -0.66, "range": "0.09 eV, 14% of their mean size (0.09 eV without RPBE)", "signs": "agree"}, "rates": {"about": "By transition-state theory, at kT/h over the highest in free energy of the top and the two sides, with no tunnelling, diffusion or count of equivalent paths. Where two fragments meet, a constant is per site, and is to be multiplied by both coverages. The adsorbate's atoms vibrate harmonically on a rigid slab, with imaginary modes and those under 50 cm⁻¹ raised to that, which understates the entropy of what is loosely bound.", "°C": [200, 300, 400], "forward": {"rev-vdW-DF2_zero_point_change_to_the_top_eV": -0.13, "rev-vdW-DF2_prefactor_over_the_top_at_300_°C_per_s": "2.9e+13", "log10_rate_constant_per_s": {"rev-vdW-DF2": [5.7, 7.1, 8.2], "r²SCAN+rVV10": [5.2, 6.8, 7.9], "optB88-vdW": [6.3, 7.6, 8.6], "RPBE": [6.9, 8.1, 9.0], "range": [1.7, 1.3, 1.1], "range_without_RPBE": [1.1, 0.8, 0.7]}}, "backward": {"rev-vdW-DF2_zero_point_change_to_the_top_eV": -0.03, "rev-vdW-DF2_prefactor_over_the_top_at_300_°C_per_s": "1.8e+13", "log10_rate_constant_per_s": {"rev-vdW-DF2": [-2.1, 0.6, 2.5], "r²SCAN+rVV10": [-3.6, -0.6, 1.5], "optB88-vdW": [-1.8, 0.9, 2.8], "RPBE": [-1.4, 1.2, 3.0], "range": [2.2, 1.8, 1.5], "range_without_RPBE": [1.8, 1.5, 1.3]}}}, "in_rev-vdW-DF2": {"apart": {"CH2OH*": "C to 1 Rh; O to 1 Rh", "CH2*": "C to 2 Rh", "OH*": "O to 2 Rh"}, "along_the_path": {"before": {"eV_against_the_top_on_the_structures_mesh": -0.84, "parting_C1–O4_Å": 1.44, "bonded": "C to 1 Rh; O to 1 Rh"}, "top": {"eV_against_the_top_on_the_structures_mesh": 0.0, "parting_C1–O4_Å": 2.4, "bonded": "C to 1 Rh; O to 1 Rh"}, "after": {"eV_against_the_top_on_the_structures_mesh": -1.45, "parting_C1–O4_Å": 5.39, "bonded": "C to 2 Rh; O to 2 Rh"}}, "at_the_top": {"bonds_to_the_slab_Å": {"C1–Rh(s)": [1.86], "O4–Rh(s)": [1.97]}, "own_bonds_Å": {"C1–H2": 1.1, "C1–H3": 1.1, "O4–H5": 0.98}, "bader_charge_e": -0.36, "bader_charges_e": {"C1": -0.12, "H2": 0.09, "H3": 0.07, "O4": -0.93, "H5": 0.53}, "work_function_eV": {"clean": 5.15, "with_it": 5.04}, "d_band_centre_of_the_bonded_atoms_when_clean_eV": -1.6, "largest_move_of_a_slab_atom_Å": 0.1, "wavenumbers_cm-1": "144i 60 105 107 398 454 468 598 627 759 851 1284 2961 3075 3581", "structure_Å": "C1 0.00 0.00 1.85; H2 -0.36 -0.64 2.67; H3 0.64 0.85 2.14; O4 1.93 -1.42 1.91; H5 2.66 -0.77 1.88; Rh(s) -0.55 -0.27 0.10; Rh(s) 1.55 -1.95 0.06"}}, "run_times": ["a search for a fragment's poses with the learned potential PET-MAD (77 atoms): 210 s on 16 vCPUs (AMD EPYC).", "a search for a step's saddles with the learned potential PET-MAD (77 atoms): 816 s on 16 vCPUs (AMD EPYC).", "rev-vdW-DF2 search for a saddle and its ends in our DFT code, with the learned potential PET-MAD choosing the steps, 2 runs (77 atoms): 702 to 740 s each on 16 vCPUs (AMD EPYC).", "rev-vdW-DF2 relaxation of a slab in our DFT code (72 atoms): 34 s on 16 vCPUs (AMD EPYC).", "rev-vdW-DF2 single point on a slab in our DFT code, with a search for lower electronic states, 3 runs (72 to 77 atoms): 25 to 378 s each on 16 vCPUs (AMD EPYC).", "r²SCAN+rVV10 single point on a slab in our DFT code, with a search for lower electronic states, 2 runs (72 to 77 atoms): 122 to 707 s each on 16 vCPUs (AMD EPYC, Intel Xeon).", "optB88-vdW single point on a slab in our DFT code, with a search for lower electronic states, 2 runs (72 to 77 atoms): 38 to 260 s each on 16 vCPUs (AMD EPYC, Intel Xeon).", "RPBE single point on a slab in our DFT code, with a search for lower electronic states, 2 runs (72 to 77 atoms): 29 to 67 s each on 16 vCPUs (AMD EPYC, Intel Xeon).", "searches for saddles and their ends with a learned potential, and not DFT (77 atoms): 26 s on one shared H100.", "rev-vdW-DF2 force constants of an adsorbate by finite differences in our DFT code (77 atoms): 577 s on 16 vCPUs (AMD EPYC)."]}